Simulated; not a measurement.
{"formula": "Cu2MgAlTe4", "space_group": "I-42m", "property": "relaxed structure and formation energy", "method": {"name": "r²SCAN+rVV10", "program": "dft"}, "notes": ["A learned potential took the relaxation's first steps, and DFT finished it. No distortion of lower symmetry was looked for, except any that an order of spins or orbitals brings, so the crystal may be unstable against one.", "The values with spin–orbit coupling rest on a further run, with no atom moved. All the others leave it out.", "The hull is built from a list of measured and predicted phases of these elements, in the same method. Most of those were relaxed by a learned potential and then loosely by DFT, which in a few left the potential's cell as it was.", "In our tests the cohesive energies of 22 transition metals missed by 0.4 eV per atom on average, and a compound carries its elements' errors in proportion.", "The states at the Fermi level are averaged over about 0.1 eV.", "The formation energy is relative to fcc Cu, hcp Mg, fcc Al and trigonal Te.", "Our list of phases has no other structure of this formula, so none was compared."], "values": {"formation_energy_eV_per_atom": -0.429, "energy_above_hull_meV_per_atom": 46, "cohesive_energy_eV_per_atom": 3.41, "band_gap_eV": 0.0, "states_at_fermi_level_per_eV_per_atom": 0.62, "unenhanced_sommerfeld_coefficient_mJ_per_K2_per_mol_of_atoms": 1.47, "density_g_per_cm3": 5.11, "volume_Å3_per_atom": 27.96, "magnetic_order": "none", "formation_energy_with_spin_orbit_eV_per_atom": -0.427, "band_gap_with_spin_orbit_eV": 0.0, "states_at_fermi_level_with_spin_orbit_per_eV_per_atom": 0.54, "dimensions_of_bonding": 3, "is_polar": false, "nearest_neighbours_Å": {"Cu–Te": 2.57, "Al–Te": 2.63, "Mg–Te": 2.76}, "neighbours": {"Cu": "4 Te at 2.57 Å [CuTe₄ tetrahedron, angles 107 to 114°]", "Mg": "4 Te at 2.76 Å [MgTe₄ tetrahedron]", "Al": "4 Te at 2.63 Å [AlTe₄ tetrahedron, angles 103 to 113°]", "Te": "2 Cu at 2.57 Å, 1 Al at 2.63 Å and 1 Mg at 2.76 Å"}, "lowest_mixture_of_other_formulas": [{"formula": "CuAlTe2", "space_group": "I-42d", "share_of_atoms": 0.5, "formation_energy_eV_per_atom": -0.398, "structure_is_from": "the Materials Project"}, {"formula": "Cu5Te4", "space_group": "Pmm2", "share_of_atoms": 0.225, "formation_energy_eV_per_atom": -0.076, "structure_is_from": "our own calculations"}, {"formula": "MgTe", "space_group": "P6_3mc", "share_of_atoms": 0.2, "formation_energy_eV_per_atom": -1.029, "structure_is_from": "the Materials Project"}, {"formula": "MgTe2", "space_group": "Pa-3", "share_of_atoms": 0.075, "formation_energy_eV_per_atom": -0.716, "structure_is_from": "the Materials Project"}], "energy_above_that_mixture_meV_per_atom": 46}, "structure": {"cell": {"a": 6.069, "c": 12.146}, "sites": [["Cu", "4d", 0, 0.5, 0.25], ["Mg", "2a", 0, 0, 0], ["Al", "2b", 0, 0, 0.5], ["Te", "8i", 0.2399, 0.2399, 0.3658]], "relaxed_in": "r²SCAN+rVV10", "before_relaxation": {"source": "a calculated one from the Alexandria database", "space_group": "I-42m", "cell": {"a": 6.135, "c": 12.334}, "sites": [["Cu", "4d", 0, 0.5, 0.25], ["Mg", "2a", 0, 0, 0], ["Al", "2b", 0, 0, 0.5], ["Te", "8i", 0.2397, 0.2397, 0.3661]]}}, "notes_on_the_results": {"notes": ["Through its 4 Te, Cu shares corners with 4 Cu (Cu–Te–Cu 113°), 4 Mg and 4 Al. Through its 4 Te, Mg shares corners with 8 Cu and 4 Al. Through its 4 Te, Al shares corners with 8 Cu and 4 Mg.", "No lower state came from starting with parallel or opposed spins. The first, coarse run had moments, which died in the relaxation."], "on_the_method": {"known_error": "On compounds with a large volume per atom in our tests, it missed measured formation enthalpies by 0.06 eV per atom and volumes by 1.7% on average. Its competing phases and elements may have used any of our builds. Put on one zero, their energies agreed within 0.13 meV per atom in nine of ten, but about one magnetic run in fifty ended in another state."}}, "run_times": {"relaxation_and_ground_state": ["The learned potential PET-MAD, first guess at the structure, which DFT may not use (8 atoms): 14 s on 4 vCPUs (AMD EPYC).", "r²SCAN+rVV10 single point, 8 runs (8 atoms): from 9 s (147 k-points, light settings) to 19 s (392 k-points) on 4 vCPUs (AMD EPYC), summing to 1.9 min.", "r²SCAN+rVV10 single point, 4 runs (16 atoms, 64 k-points, spin-polarised, light settings): 10 to 14 s each on 16 vCPUs (AMD EPYC), summing to 52 s.", "r²SCAN+rVV10 relaxation, 2 runs (8 atoms, 200 k-points, spin-polarised, 5 steps): 16 to 17 s each on 16 vCPUs (AMD EPYC).", "r²SCAN+rVV10 single point with band energies (8 atoms, 200 k-points, bands at 112 k-points): 13 s on 16 vCPUs (AMD EPYC).", "r²SCAN+rVV10 single point with density of states (8 atoms, 75 k-points, 600-point k-mesh for the density of states): 18 s on 4 vCPUs (AMD EPYC).", "r²SCAN+rVV10+SOC single point with density of states (8 atoms, 75 k-points, 600-point k-mesh for the density of states): 18 s on 16 vCPUs (AMD EPYC).", "Together these used 41 vCPU-minutes."]}}